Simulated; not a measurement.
{"formula": "Y5Sc", "space_group": "Amm2", "property": "magnetic ground state among collinear orders", "method": {"name": "r²SCAN", "program": "our DFT code", "known_error": "On metals with no moment on V to Ni or in an f shell in our tests, it told rightly whether a magnet has a net moment or is an antiferromagnet in 4 of 7, gave moments to 7 of 18 that have no magnetic order, and made weak magnets' moments several times too large. Its competing phases and elements may have used any of our builds. Put on one zero, their energies agreed within 0.13 meV per atom in nine of ten, but about one magnetic run in fifty ended in another state."}, "notes": ["The moments are spins alone, and a site's is that within a sphere whose radius is about 0.4 of its atom's shortest bond.", "A label such as Y1 counts that element's sites, in the structure's order.", "r²SCAN can give a metal moments that are too large, or that the real one lacks, and can choose the wrong order."], "caution": "Some of these results are doubtful; see the notes after them.", "values": {"magnetic_order": "ferromagnetic", "kind_of_order_is_decided_in_this_method": true, "net_moment_μB_per_formula_unit": 4.06, "magnetisation_T": 0.24, "site_moments_μB": {"Y1": 0.38, "Y2": 0.37, "Y3": 0.36, "Y4": 0.37, "Y5": 0.38, "Sc": 0.59}, "spin_polarisation_at_fermi_level_percent": -6, "list_of_orders": [{"order": "parallel spins", "energy_meV_per_magnetic_atom": 0}, {"order": "no moments", "energy_meV_per_magnetic_atom": 43}]}, "structure": {"cell": {"a": 5.785, "b": 3.592, "c": 18.611}, "sites": [["Y", "2a", 0, 0, 0], ["Y", "2a", 0, 0, 0.3304], ["Y", "2a", 0, 0, 0.6624], ["Y", "2b", 0.5, 0, 0.2163], ["Y", "2b", 0.5, 0, 0.8889], ["Sc", "2b", 0.5, 0, 0.5533]], "relaxed_in": "r²SCAN", "starting_structure": "a calculated one from the Alexandria database"}, "ground_state": {"method": "r²SCAN", "program": "our DFT code", "energy_above_hull_meV_per_atom": 25}, "repeats": [{"of": "relaxation and ground state", "report": ["VASP relaxed Y₅Sc again in r²SCAN, from our DFT code's structure but with its own starting spins, with VASP's own PAW files and energies of the elements. Our DFT code's values are in brackets.", "It has space group Amm2, with a = 5.784 Å (5.785 Å), b = 3.595 Å (3.592 Å), c = 18.625 Å (18.611 Å), and no atom shifted by more than 0.005 Å within the cell.", "Formation energy: 0.026 eV per atom (0.025).", "Volume: 32.27 Å³ per atom (32.23).", "Gap: 0.00 eV (0.00).", "Net moment: 4.06 μB per formula unit (4.06).", "Largest site moment: 0.60 μB (0.59).", "Magnetism: ferromagnetic, with a net moment of 4.06 μB per formula unit (μ₀M = 0.245 T). The moments within atomic spheres, whose radii are about 0.4 of each atom's shortest bond and so grow with it, are Y1 0.37, Y2 0.36, Y3 0.36, Y4 0.37, Y5 0.38, Sc 0.60 μB.", "This is the lowest state found from 13 collinear starts. On the structure relaxed from parallel spins, rougher runs with fewer k-points give the states these energies in meV per Y or Sc atom: parallel, 0; no moments, +44. With each relaxed and with the full k-points, the best other state lies 35 meV per Y or Sc atom higher."], "run_times": {"this_calculation": ["VASP, r²SCAN single point, 15 runs (6 atoms): from 2.5 min (160 k-points, light settings) to 72 min (160 k-points, spin-polarised, light settings) on 4 vCPUs, summing to 4.5 h.", "VASP, r²SCAN single point (6 atoms, 288 k-points, spin-polarised): 4.8 min on 16 vCPUs (AMD EPYC).", "The learned potential PET-OMat, finite-difference Hessian to precondition DFT's relaxation, 2 runs (6 atoms): 11 s each on 4 vCPUs (AMD EPYC).", "VASP, r²SCAN relaxation, 2 runs (6 atoms, 135 k-points): 4.2 min (4 steps) and 6.9 min (spin-polarised, 3 steps) on 16 vCPUs.", "VASP, r²SCAN single point with band energies (6 atoms, 288 k-points, bands at 123 k-points, spin-polarised): 12 min on 16 vCPUs (Intel Xeon).", "Together these used 25 vCPU-hours."]}}], "notes_on_the_results": {"notes": ["By their coarse meshes of k-points, the list's energies can be several meV off.", "The polarisation is averaged over about 0.1 eV, and is negative since it favours the minority spin.", "This is the lowest state found from 13 collinear starts. The list's distances and energies, per Y or Sc atom, are from rougher runs with fewer k-points, on the structure relaxed from parallel spins. With the two compared states relaxed and with the full k-points, the best other state lies 37 meV per Y or Sc atom higher."]}}